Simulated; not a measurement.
{"formula": "TiV2Au", "space_group": "P4_2/mmc", "property": "a calculation that gave no result", "of": {"calculation": "magnetocrystalline anisotropy", "settings": {"functional": "r2SCAN", "self-consistent": false}}, "method": {"name": "magnetocrystalline anisotropy, for the crystal as relaxed in r²SCAN", "program": "dft"}, "notes": ["The remaining notes are on the crystal's structure and ground state.", "r²SCAN can give a metal moments that are too large, or that the real one lacks, and can choose the wrong order."], "structure": {"cell": {"a": 4.948, "c": 4.99}, "sites": [["Ti", "2e", 0, 0, 0.25], ["V", "4k", 0.249, 0.5, 0.5], ["Au", "2c", 0, 0.5, 0]], "relaxed_in": "r²SCAN", "starting_structure": "a calculated one from the Open Quantum Materials Database"}, "ground_state": {"method": "r²SCAN", "program": "dft", "energy_above_hull_meV_per_atom": 14, "magnetic_order": "antiferromagnetic"}, "notes_on_the_results": {"notes": ["The anisotropy is not settled, since the spins' response to spin–orbit coupling comes out unstable. An unstable response may be the method's fault, or the calculated collinear order may be no minimum."]}, "run_times": {"this_calculation": ["r²SCAN single point with force-theorem magnetic anisotropy, stopped by an error, 3 runs (8 atoms, 384 k-points, spin-polarised): 36 to 98 s each on 16 vCPUs, summing to 3.6 min."]}}